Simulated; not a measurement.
{"formula": "Nb2MoSi2", "space_group": "P4/mbm", "property": "relaxed structure and formation energy", "method": {"name": "r²SCAN", "program": "dft", "known_error": "On alloys and other crystals with few anions or none in our tests, it missed measured formation enthalpies by 0.05 eV per atom and volumes by 1.5% on average. Its competing phases and elements may have used any of our builds. Put on one zero, their energies agreed within 0.13 meV per atom in nine of ten, but about one magnetic run in fifty ended in another state."}, "notes": ["A learned potential took the relaxation's first steps, and DFT finished it. No distortion of lower symmetry was looked for, except any that an order of spins or orbitals brings, so the crystal may be unstable against one.", "The hull is built from a list of measured and predicted phases of these elements, in the same method. Most of those were relaxed by a learned potential and then loosely by DFT, which in a few left the potential's cell as it was.", "In our tests the cohesive energies of 22 transition metals missed by 0.4 eV per atom on average, and a compound carries its elements' errors in proportion.", "The states at the Fermi level are averaged over about 0.1 eV.", "The formation energy is relative to bcc Nb, bcc Mo and diamond Si.", "Our list of phases has no other structure of this formula, so none was compared."], "structure": {"cell": {"a": 6.589, "c": 3.53}, "sites": [["Nb", "4g", 0.17, 0.67, 0], ["Mo", "2b", 0, 0, 0.5], ["Si", "4h", 0.3702, 0.8702, 0.5]], "relaxed_in": "r²SCAN", "before_relaxation": {"source": "a calculated one from the Alexandria database", "space_group": "P4/mbm", "cell": {"a": 6.622, "c": 3.543}, "sites": [["Nb", "4g", 0.1697, 0.6697, 0], ["Mo", "2b", 0, 0, 0.5], ["Si", "4h", 0.3697, 0.8697, 0.5]]}}, "values": {"formation_energy_eV_per_atom": -0.593, "energy_above_hull_meV_per_atom": 36, "cohesive_energy_eV_per_atom": 6.16, "band_gap_eV": 0.0, "states_at_fermi_level_per_eV_per_atom": 0.54, "unenhanced_sommerfeld_coefficient_mJ_per_K2_per_mol_of_atoms": 1.27, "density_g_per_cm3": 7.32, "volume_Å3_per_atom": 15.32, "magnetic_order": "none", "dimensions_of_bonding": 3, "is_polar": false, "nearest_neighbours_Å": {"Si–Si": 2.42, "Nb–Si": 2.57, "Mo–Si": 2.58}, "neighbours": {"Nb": "6 Si (2 at 2.57 and 4 at 2.66 Å), 4 Mo at 3.02 Å and 7 Nb (1 at 3.17, 4 at 3.46 and 2 at 3.53 Å)", "Mo": "4 Si at 2.58 Å and 8 Nb at 3.02 Å [distorted cuboctahedron]", "Si": "1 Si at 2.42 Å, 6 Nb (2 at 2.57 and 4 at 2.66 Å) and 2 Mo at 2.58 Å"}, "shortest_distances_of_other_pairs_Å": {"Mo–Mo": 3.53}, "lowest_mixture_of_other_formulas": [{"formula": "NbMoSi", "space_group": "P-62m", "share_of_atoms": 0.45, "formation_energy_eV_per_atom": -0.586, "structure_is_from": "OQMD"}, {"formula": "Nb5Si3", "space_group": "I4/mcm", "share_of_atoms": 0.4, "formation_energy_eV_per_atom": -0.738, "structure_is_from": "the Materials Project"}, {"formula": "MoSi2", "space_group": "I4/mmm", "share_of_atoms": 0.15, "formation_energy_eV_per_atom": -0.471, "structure_is_from": "the Materials Project"}], "energy_above_that_mixture_meV_per_atom": 36}, "notes_on_the_results": {"notes": ["No lower state came from starting with parallel or opposed spins. The first, coarse run had moments, which died in the relaxation."]}, "run_times": {"relaxation_and_ground_state": ["The learned potential PET-MAD, first guess at the structure, which DFT may not use (10 atoms): 12 s on 4 vCPUs (AMD EPYC).", "r²SCAN single point, 10 runs: from 8 s (10 atoms, 216 k-points, light settings) to 27 s (20 atoms, 108 k-points, spin-polarised, light settings) on 4 vCPUs (AMD EPYC), summing to 2.5 min.", "r²SCAN single point, 2 runs (20 atoms, spin-polarised, light settings): 11 s (108 k-points) and 12 s (5×5×5 k-mesh) on 16 vCPUs (AMD EPYC).", "r²SCAN relaxation, 3 runs (10 atoms): from 9 s (576 k-points, 4 steps) to 12 s (224 k-points, spin-polarised, 5 steps) on 16 vCPUs (AMD EPYC), summing to 33 s.", "r²SCAN single point with band energies (10 atoms, 300 k-points, bands at 158 k-points): 6 s on 16 vCPUs (AMD EPYC).", "Together these used 27 vCPU-minutes."]}}